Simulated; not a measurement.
{"formula": "ScTa4Mn5", "space_group": "P4/mmm", "property": "magnetic moments under pressure", "method": {"name": "r²SCAN, from cells of slightly less and more volume with the shape and atoms relaxed, at 0 K", "program": "dft", "known_error": "In our tests of r²SCAN on three strongly magnetic metals, the net moment's fall with pressure was within 12% of the measured one in two of them, but three times too small in YFe₂, and in 29 crystals whose d ln m/d ln V was 1 or more, another meta-GGA found no magnetic order in half, and typically differed by a factor of two in the rest."}, "notes": ["The values leave out spin–orbit coupling.", "The remaining notes are on the crystal's structure and ground state.", "r²SCAN can give a metal moments that are too large, or that the real one lacks, and can choose the wrong order.", "r²SCAN's large moments on Mn made several metals' volumes over 5% too large in our tests."], "structure": {"cell": {"a": 3.056, "c": 16.392}, "sites": [["Sc", "1a", 0, 0, 0], ["Ta", "2g", 0, 0, 0.2221], ["Ta", "2g", 0, 0, 0.4076], ["Mn", "1d", 0.5, 0.5, 0.5], ["Mn", "2h", 0.5, 0.5, 0.1223], ["Mn", "2h", 0.5, 0.5, 0.3139]], "relaxed_in": "r²SCAN", "starting_structure": "a calculated one from the Alexandria database"}, "values": {"log_moment_slope_with_log_volume": 1.28, "hydrostatic_bulk_modulus_GPa": 152}, "ground_state": {"method": "r²SCAN", "program": "dft", "energy_above_hull_meV_per_atom": 75, "magnetic_order": "ferromagnetic"}, "notes_on_the_results": {"notes": ["With 2% less and more volume (steps of 0.02 in ln V), and the shape and atoms relaxed, in the same magnetic order, the pressure changes by +3.19 and −2.88 GPa, which is a bulk modulus of 152 GPa. Each 1% of volume changes a by 0.25% and c by 0.50%.", "The integral of the spin density's size, which is 0.89 μB per atom, changes by −2.60% when squeezed and by +2.52% when stretched, so d ln m/d ln V is 1.28. The net moment changes by −0.117 and +0.116 μB per formula unit."]}, "run_times": {"this_property": ["r²SCAN relaxation in a fixed cell, 5 runs (10 atoms, 576 k-points, spin-polarised): from 17 s (1 step) to 34 s (4 steps) on 16 vCPUs (AMD EPYC), summing to 2.1 min."]}}